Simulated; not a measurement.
{"formula": "Nb2PdSe6", "space_group": "C2/m", "property": "electric field gradients and quadrupole couplings", "method": {"name": "r²SCAN+rVV10", "program": "dft", "known_error": "In our tests on 74 crystals, 83 quadrupole couplings of various elements lay typically 10% from the measured ones, and within 25% four times in five, though small ones can be far off."}, "notes": ["The gradients are for atoms at rest. Vzz is the tensor's principal value of largest size. A coupling is the size of eQVzz/h, for the isotope's tabulated quadrupole moment Q (Stone, IAEA, INDC(NDS)-0833, 2021). A site's number counts its element's sites in the structure's order."], "caution": "Some of these results are doubtful; see the notes after them.", "structure": {"cell": {"a": 12.599, "b": 3.386, "c": 10.472, "beta": 116.52}, "sites": [["Pd", "2a", 0, 0, 0], ["Nb", "4i", 0.3207, 0, 0.7111], ["Se", "4i", 0.0064, 0, 0.2382], ["Se", "4i", 0.2173, 0, 0.1249], ["Se", "4i", 0.3401, 0, 0.4604]], "relaxed_in": "r²SCAN+rVV10", "starting_structure": "a calculated one, made by putting other elements into a structure from the Materials Project or the Crystallography Open Database and relaxing it with the learned potential PET-OMat"}, "values": {"sites": {"Pd": {"Vzz_1e21_V_per_m2": null}, "Nb": {"Vzz_1e21_V_per_m2": 4.46, "asymmetry": 0.75, "Vzz_axis": "at 83° to its shortest bond (to Se)", "isotope": "93Nb", "quadrupole_coupling_size_MHz": 34.5, "highest_NQR_line_MHz": 5.48}, "Se1": {"Vzz_1e21_V_per_m2": -13.5, "asymmetry": 0.89}, "Se2": {"Vzz_1e21_V_per_m2": 12.4, "asymmetry": 0.11}, "Se3": {"Vzz_1e21_V_per_m2": -3.71, "asymmetry": 0.16}}}, "ground_state": {"method": "r²SCAN+rVV10", "program": "dft", "energy_above_hull_meV_per_atom": 0, "magnetic_order": "none"}, "notes_on_the_results": {"notes": ["In 10²¹ V/m², Vzz comes out as −2.74 (asymmetry 0.60) at Pd. That isn't given as a value, since it's what is left of large parts that cancel, on which our codes have disagreed.", "By Löwdin's projections, Nb's d orbitals hold 4.00 electrons, and dxy + dx²−y² − (dxz + dyz)/2 − dz² is +0.07, with z along the axis of Vzz. These counts move charge from anions to cations, so they compare only between sites with like neighbours, and to about 0.03 electron. A positive imbalance makes Vzz more positive, but uneven p orbitals, which aren't counted, often outweigh it.", "At Se1, Se2 and Se3, a coarser mesh of k-points may change the gradient by up to a quarter, or by 0.04 × 10²¹ V/m² where it is small.", "Where the asymmetry is near 1, Vzz's sign and axis say little."]}, "run_times": {"this_property": ["r²SCAN+rVV10 single point with electric field gradients, 2 runs (9 atoms): 23 s (1,080 k-points) and 37 s (2,100 k-points) on 16 vCPUs (AMD EPYC).", "r²SCAN+rVV10 single point (9 atoms, 432 k-points): 18 s on 16 vCPUs (AMD EPYC).", "Together these used 21 vCPU-minutes."]}}